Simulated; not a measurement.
{"formula": "LaMgCoAl2", "space_group": "P4/mmm", "property": "magnetic ground state among collinear orders", "method": {"name": "r²SCAN", "program": "dft", "known_error": "On metals of V to Ni other than oxides and halides in our tests, it told rightly whether a magnet has a net moment or is an antiferromagnet in 82 of 96, made strong magnets' net moments 14% too large on average, and gave moments to 13 of 22 that have no magnetic order. Its competing phases and elements may have used any of our builds. Put on one zero, their energies agreed within 0.13 meV per atom in nine of ten, but about one magnetic run in fifty ended in another state."}, "notes": ["The moments are spins alone, and a site's is that within a sphere whose radius is about 0.4 of its atom's shortest bond.", "r²SCAN puts the magnetic metals Cr, Fe and Co too low in energy beside many of their compounds, so one that has been made can seem unstable, most of all where that element is among its competing phases.", "Plain r²SCAN's moments in the antiferromagnetic metals that we tested were about right where the measured ones are large, but 1 to 2 μB too high where those are about 2 μB or less. Plain r²SCAN also gives moments, small or large, to many metals that have no magnetic order."], "caution": "Some of these results are doubtful; see the notes after them.", "structure": {"cell": {"a": 4.585, "c": 4.768}, "sites": [["La", "1a", 0, 0, 0], ["Mg", "1c", 0.5, 0.5, 0], ["Co", "1d", 0.5, 0.5, 0.5], ["Al", "2e", 0, 0.5, 0.5]], "relaxed_in": "r²SCAN", "starting_structure": "a calculated one from the Alexandria database"}, "values": {"magnetic_order": "antiferromagnetic", "kind_of_order_is_decided_in_this_method": true, "net_moment_μB_per_formula_unit": 0.0, "site_moments_μB": {"Co": [0.68, -0.68]}, "list_of_orders": [{"order": "the ground state's order (spins opposed in none of the Co–Co pairs at 4.57 Å and all at 4.76 Å)", "energy_meV_per_magnetic_atom": -20}, {"order": "spins opposed in half of the Co–Co pairs at 4.57 Å and none at 4.76 Å (0.3 μB on Co)", "energy_meV_per_magnetic_atom": -3.7}, {"order": "no moments", "energy_meV_per_magnetic_atom": 0}]}, "ground_state": {"method": "r²SCAN", "program": "dft", "energy_above_hull_meV_per_atom": 109}, "notes_on_the_results": {"notes": ["By their coarse meshes of k-points, the list's energies can be several meV off.", "Spins are parallel out to 4.59 Å, and opposed in all of the Co–Co pairs at 4.77 Å and in none at 6.48 Å. The spins form alternating (001) layers, 4.8 Å apart. Only some starts reach its moments, and DFT often gives such a metal moments that the real one lacks, so this one's may not be real.", "This is the lowest state found from nine collinear starts. The list's distances and energies, per Co, are from rougher runs with fewer k-points, on the structure relaxed from parallel spins. With the two compared states relaxed and with the full k-points, this state lies 20 meV per Co below the state without moments."]}}